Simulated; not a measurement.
{"formula": "MnSe2", "space_group": "P-3m1", "property": "plasma frequency and Fermi velocity", "method": {"name": "r²SCAN+rVV10", "program": "The DFT code and BoltzTraP2 26.3.1", "known_error": "In our tests on 28 metals, its plasma frequencies missed the measured ones by 13% in the median and were mostly too high, most of all in the magnets Fe and FeSn, at 1.7 and 2.6 times the measured."}, "notes": ["BoltzTraP2 interpolated the bands from 348 irreducible k-points. The sums over the Fermi surface are at 300 K, without spin–orbit coupling. The plasma frequency is Drude's, unscreened. All electrons are taken to have one mean free path λ, which isn't calculated. Correlations that make electrons heavier are left out.", "These are the figures of the magnetic order that is given, and can change much with that order.", "The remaining notes are on the crystal's structure and ground state.", "Without a U, r²SCAN+rVV10 can turn an insulating sulfide or selenide with moments into a metal, as r²SCAN did GaV₄S₈ in our tests, though most such metals had no gap in HSE06 either.", "r²SCAN+rVV10 can give a metal moments that are too large, or that the real one lacks, and can choose the wrong order.", "r²SCAN's large moments on Mn made several metals' volumes over 5% too large in our tests."], "values": {"plasma_frequency_eV": 2.79, "rms_fermi_velocity_1e5_m_per_s": 4.73, "resistivity_times_mean_free_path_1e-16_ohm_m2": 31.3, "lowest_plasma_frequency_eV": 2.75, "highest_plasma_frequency_eV": 2.88, "resistivity_times_mean_free_path_along_best_axis_1e-16_ohm_m2": 28.6, "resistivity_times_mean_free_path_along_worst_axis_1e-16_ohm_m2": 32.9, "spin_polarisation_of_current_percent": 81}, "structure": {"cell": {"a": 3.577, "c": 5.638}, "sites": [["Mn", "1a", 0, 0, 0], ["Se", "2d", "1/3", "2/3", 0.2456]], "relaxed_in": "r²SCAN+rVV10", "starting_structure": "a calculated one from the Open Quantum Materials Database"}, "ground_state": {"method": "r²SCAN+rVV10", "program": "dft", "energy_above_hull_meV_per_atom": 0, "magnetic_order": "ferromagnetic"}, "notes_on_the_results": {"notes": ["The plasma frequency is 2.75 eV in the ab plane and 2.88 along c, with a root mean square of 2.79.", "The resistivity times λ is 32.9 × 10⁻¹⁶ Ω m² in the ab plane and 28.6 along c, with a harmonic mean of 31.3.", "The mean plasma frequency is 2.66 eV for the majority spin and 0.85 eV for the minority spin, which add in squares. In these sums the two spins have 0.25 and 0.02 states per eV and atom, with root-mean-square velocities of 4.71 and 4.92 × 10⁵ m/s. With one relaxation time, the current's spin polarisation is 81%, in favour of the majority spin."]}, "run_times": {"this_property": ["r²SCAN+rVV10 single point with band energies, 3 runs (3 atoms, 3,600 k-points, spin-polarised): from 11 s (bands at 320 k-points) to 13 s (bands at 348 k-points) on 16 vCPUs (AMD EPYC), summing to 36 s.", "BoltzTraP2, band interpolation and Boltzmann transport, 2 runs (3 atoms, 8 bands): 11 s (147 irreducible k-points) and 14 s (348 irreducible k-points) on 4 vCPUs (AMD EPYC).", "Together these used 11 vCPU-minutes."]}}